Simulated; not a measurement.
{"formula": "LaYS2", "space_group": "R-3m", "property": "orbital make-up of the electronic states", "method": {"name": "r²SCAN, with Löwdin's projections of the states", "program": "our DFT code", "known_error": "In our tests on 61 crystals, our DFT code and VASP agreed within 0.05 eV on a centre and 1 point on a share nine times in ten, but another choice of orbitals often changes a share by 10 to 60% of itself, and typically moves a centre by 0.1 eV, or by 0.3 for an early metal's d and 0.7 for a metal's p."}, "notes": ["Our DFT code projects the states on free atoms' orbitals, made orthogonal by Löwdin's method, and our own script averages over energy, so counts and shares are approximate.", "A shell's centre is the mean energy of the middle 80% of its filled states, over all its element's atoms, and its marks are the means around their 10% and 90% points. Its count includes its share of the bonds, so a formally empty shell has one too.", "Energies are from the Fermi level, and states are counted down to −12 eV, or −17 for La 5d, Y 4d and S 3p. A shell may have gaps between its marks, so its centre is a mean and needn't be a level. Weight in a distant band can pull a mark far out, and the centre too.", "Densities of states are of both spins, and are converged to about 5%, except beside narrow peaks and in dips. Those at the Fermi level are averaged over about 0.1 eV, so beside a steep edge they take in its tail.", "The rest of the states lies in shells that aren't named, such as most elements' outer s, or in no orbital, as between the atoms. Most metals' empty p shells aren't projected on, so their neighbours' counts and shares take in part of that weight.", "The d shells of La and Y are wide enough to take in part of the neighbours' states, so their weight in the filled states and at the Fermi level can be too high.", "The f shell of La is empty in the free atom, so its count is mixed in from other states, and its weight in the filled states and at the Fermi level depends much on the projection."], "values": {"filled_shells": {"La 5d": {"electrons_per_atom": 2.2, "centre_eV": null, "lower_mark_eV": null, "upper_mark_eV": -0.3}, "La 4f": {"electrons_per_atom": 0.2, "centre_eV": -2.39, "lower_mark_eV": -5.4, "upper_mark_eV": -0.1}, "Y 4d": {"electrons_per_atom": 2.0, "centre_eV": null, "lower_mark_eV": null, "upper_mark_eV": -0.4}, "S 3p": {"electrons_per_atom": 4.6, "centre_eV": -5.06, "lower_mark_eV": -6.1, "upper_mark_eV": -4.3}}, "states_at_the_fermi_level_per_eV_per_atom": 0.48, "mean_states_per_eV_per_atom_in_ranges_from_the_fermi_level": {"−1.5 to 0 eV": 0.3, "−0.3 to 0 eV": 0.47, "0 to 0.3 eV": 0.52, "0 to 1.5 eV": 0.75}, "shares_at_the_fermi_level_percent": {"La 5d": 43, "Y 4d": 31, "La 4f": 11, "S 3p": 7, "the rest": 7}, "states_at_the_fermi_level_per_eV_per_atom_of_its_element": {"La 5d": 0.82, "La 4f": 0.22, "Y 4d": 0.59, "S 3p": 0.07}}, "structure": {"cell": {"a": 3.994, "c": 20.166}, "sites": [["La", "3a", 0, 0, 0], ["Y", "3b", 0, 0, 0.5], ["S", "6c", 0, 0, 0.2428]], "relaxed_in": "r²SCAN", "starting_structure": "a calculated one from the Alexandria database"}, "ground_state": {"method": "r²SCAN", "program": "our DFT code", "energy_above_hull_meV_per_atom": 0, "magnetic_order": "none"}, "notes_on_the_results": {"notes": ["Part of La 5d lies far down, among the s bands, which pull its lower mark down to −10.1 eV, and can pull its centre too, which comes out at −3.39 eV, so neither is given as a value.", "Part of Y 4d lies far down, among the s bands, which pull its lower mark down to −11.1 eV, and can pull its centre too, which comes out at −4.14 eV, so neither is given as a value.", "Within 1.5 eV of the Fermi level the density of states, per eV and atom and averaged over about 0.1 eV, is highest (1.68) at the upper end of that range. Within 1.5 eV of the Fermi level it is lowest (0.14) at the lower end of that range."]}, "run_times": {"this_property": ["Our DFT code, r²SCAN single point with density of states (4 atoms, 10×10×10 k-mesh, 19×19×19 k-mesh for the density of states): 11 s on 16 vCPUs (AMD EPYC)."]}}